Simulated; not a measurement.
{"formula": "CdC2O4", "space_group": "P2_1/c", "property": "orbital make-up of the electronic states", "method": {"name": "r²SCAN, with Löwdin's projections of the states", "program": "our DFT code", "known_error": "In our tests on 61 crystals, our DFT code and VASP agreed within 0.05 eV on a centre and 1 point on a share nine times in ten, but another choice of orbitals often changes a share by 10 to 60% of itself, and typically moves a centre by 0.1 eV, or by 0.3 for an early metal's d and 0.7 for a metal's p."}, "notes": ["Our DFT code projects the states on free atoms' orbitals, made orthogonal by Löwdin's method, and our own script averages over energy, so counts and shares are approximate.", "A shell's centre is the mean energy of the middle 80% of its filled states, over all its element's atoms, and its marks are the means around their 10% and 90% points. Its count includes its share of the bonds, so a formally empty shell has one too.", "In our tests against measurement (in arXiv:1505.05245 and arXiv:2007.11150), r²SCAN put the d states of Zn and Cd 1.6 to 3.2 eV too high.", "Energies are from the valence-band top, and states are counted down to −12 eV, or −17 for Cd 4d. A shell may have gaps between its marks, so its centre is a mean and needn't be a level. Weight in a distant band can pull a mark far out, and the centre too.", "The shares of the highest filled and the lowest empty state are means over any states that are degenerate with them. Those within 0.3 eV can differ, since a flatter band nearby can outweigh that state.", "The rest of the states lies in shells that aren't named, such as most elements' outer s, or in no orbital, as between the atoms. Most metals' empty p shells aren't projected on, so their neighbours' counts and shares take in part of that weight.", "The remaining notes are on the crystal's structure and ground state.", "The gap in r²SCAN is typically 20 to 30% too narrow, by our tests."], "caution": "Some of these results are doubtful; see the notes after them.", "values": {"filled_shells": {"Cd 4d": {"electrons_per_atom": 10.0, "centre_eV": -6.21, "lower_mark_eV": -7.4, "upper_mark_eV": -4.5}, "C 2p": {"electrons_per_atom": 1.8, "centre_eV": -6.5, "lower_mark_eV": -10.8, "upper_mark_eV": -2.8}, "O 2p": {"electrons_per_atom": 4.8, "centre_eV": -3.52, "lower_mark_eV": -7.6, "upper_mark_eV": -0.7}}, "shares_within_0.3_eV_of_the_valence_band_top_percent": {"O 2p": 86, "Cd 4d": 7, "C 2p": 4, "the rest": 4}, "shares_within_0.3_eV_of_the_conduction_band_bottom_percent": {"C 2p": 46, "O 2p": 44, "the rest": 10}, "shares_of_the_highest_filled_state_percent": {"O 2p": 87, "Cd 4d": 8, "C 2p": 2, "the rest": 2}, "shares_of_the_lowest_empty_state_percent": {"C 2p": 48, "O 2p": 46, "the rest": 5}}, "structure": {"cell": {"a": 5.829, "b": 5.295, "c": 6.356, "beta": 122.77}, "sites": [["Cd", "2a", 0, 0, 0], ["C", "4e", 0.4552, 0.1209, 0.5382], ["O", "4e", 0.2121, 0.1941, 0.3909], ["O", "4e", 0.3741, 0.7284, 0.7625]], "relaxed_in": "r²SCAN", "starting_structure": "a measured one from the Crystallography Open Database"}, "ground_state": {"method": "r²SCAN", "program": "our DFT code", "energy_above_hull_meV_per_atom": 86, "magnetic_order": "none"}, "notes_on_the_results": {"notes": ["What a shell has below the lowest energy that is counted, as in the 2s bands of N, O and F, is left out, so its count can be short. That limit may run through a band here, so the marks and centres of C 2p may depend on it."]}, "run_times": {"this_property": ["Our DFT code, r²SCAN single point with density of states (14 atoms, 5×5×5 k-mesh, 11×11×11 k-mesh for the density of states): 14 s on 16 vCPUs (AMD EPYC)."]}}